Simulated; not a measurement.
{"formula": "TlLuBeF6", "space_group": "P2_1/m", "property": "electric field gradients and quadrupole couplings", "method": {"name": "r²SCAN", "program": "dft", "known_error": "In our tests on 74 crystals, 83 quadrupole couplings of various elements lay typically 10% from the measured ones, and within 25% four times in five, though small ones can be far off."}, "notes": ["The gradients are for atoms at rest. Vzz is the tensor's principal value of largest size. A coupling is the size of eQVzz/h, for the isotope's tabulated quadrupole moment Q (Stone, IAEA, INDC(NDS)-0833, 2021). A site's number counts its element's sites in the structure's order.", "Spin–orbit coupling is left out, which can move the gradients at and beside Tl and Lu. In our tests it moved some heavy elements' by next to nothing, and Bi's in Bi₂Se₃ by over half.", "We haven't compared a gradient at Tl with measurement, so the known error doesn't cover it.", "The remaining notes are on the crystal's structure and ground state.", "Without spin–orbit coupling, the gap in r²SCAN of a halide of Tl or Pb is typically about 10% too narrow.", "With spin–orbit coupling a gap in r²SCAN is usually too narrow, so it needn't be nearer the real one than the gap without."], "caution": "Some of these results are doubtful; see the notes after them.", "values": {"sites": {"Tl": {"Vzz_1e21_V_per_m2": 2.68, "asymmetry": 0.6}, "Lu": {"Vzz_1e21_V_per_m2": 7.56, "asymmetry": 0.85, "isotope": "175Lu", "quadrupole_coupling_size_MHz": 638, "highest_NQR_line_MHz": 126}, "Be": {"Vzz_1e21_V_per_m2": -0.074, "asymmetry": 0.76, "Vzz_axis": "towards a neighbouring F", "isotope": "9Be", "quadrupole_coupling_size_MHz": 0.094, "highest_NQR_line_MHz": 0.051}, "F1": {"Vzz_1e21_V_per_m2": 7.05, "asymmetry": 0.09}, "F2": {"Vzz_1e21_V_per_m2": 8.57, "asymmetry": 0.1}, "F3": {"Vzz_1e21_V_per_m2": 8.0, "asymmetry": 0.28}, "F4": {"Vzz_1e21_V_per_m2": 2.73, "asymmetry": 0.23}}}, "structure": {"cell": {"a": 6.428, "b": 5.76, "c": 7.152, "beta": 114.15}, "sites": [["Tl", "2e", 0.0812, 0.25, 0.206], ["Lu", "2e", 0.3929, 0.25, 0.8191], ["Be", "2e", 0.7691, 0.25, 0.5366], ["F", "2e", 0.0041, 0.25, 0.7255], ["F", "2e", 0.5809, 0.25, 0.6163], ["F", "4f", 0.2476, 0.5335, 0.5977], ["F", "4f", 0.3227, 0.5015, 0.0256]], "relaxed_in": "r²SCAN", "starting_structure": "a guess, made by putting other elements into another crystal's structure, and relaxing or resizing it with learned potentials"}, "ground_state": {"method": "r²SCAN", "program": "dft", "energy_above_hull_meV_per_atom": 0, "magnetic_order": "none"}, "notes_on_the_results": {"notes": ["Where the asymmetry is near 1, Vzz's sign and axis say little."]}, "run_times": {"this_property": ["r²SCAN single point with electric field gradients (18 atoms, 160 k-points): 17 s on 16 vCPUs (Intel Xeon)."]}}